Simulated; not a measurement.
{"subject": "A step of wet etching: the Si–Ge bond of Si(GeH₃)₂(OH)–GeH₃, attacked in water by peracetic acid, as an oxidant, with 3 further water molecules", "context": "The cluster is a free molecule that stands for one site of SiGe, with no lattice to hold it. The etchant is met in mixtures of HF, H₂O₂ and acetic acid. Clusters and etchants are crossed systematically, so this needn't be a workable etch, and one step's rate isn't a film's etch rate.", "cluster_smiles": "O[Si:1]([GeH3])([GeH3])[GeH3:2]", "etchant_smiles": "[OH:3][O:4]C(C)=O", "numbered_atoms": "1 is the centre, 2 leaves it, and 3 or an atom like it attacks, and parts from 4. Protons on N, O, S and halogens are free to move, so the names are of the starting forms.", "total_charge": 0, "method": {"search": "A learned potential (OrbMol-v2), with a correction for the solvent that we fitted to DFT, searched at random for the complexes, intermediates and saddles, with protons passing directly or by way of the other molecules. It kept only paths on which the named etchant breaks the named bond, though a water may bind the centre too, and which leave the cluster's other bonds whole. So an attack by another of the molecules, on another bond or on a capping group may be faster. Most of that search ran on a quicker network that we taught to copy the potential, which then refined the lowest. All structures are closed shells, so no path by way of radicals, or of the solid's own electrons and holes, was searched.", "structures_and_vibrations": "B3LYP-D4 in PySCF, in a C-PCM continuum of water with SMD's radii (but at least 2 Å for metals), then converged the lowest candidates, followed each saddle downhill to both its ends by relaxations in short steps, and gave the vibrations, by differences of its forces. Its basis is def2-SVP on H to F, and def2-TZVP on heavier atoms without the main groups' f functions, with diffuse functions on N, chalcogens and halogens. Every structure, vibration and energy here is from DFT or beyond. ", "energies": "Final energies are single points by PySCF, in the def2-TZVPD basis with density fitting, in SMD's continuum of water at 25 °C, with SMD18's radii for Br and I and at least 2 Å for each metal. Elements past Kr have def2's scalar-relativistic core potentials, and there is no other relativity, no spin–orbit coupling and no counterpoise correction. The second continuum is C-PCM, with 1.2 times the van der Waals radii (1.32 Å for H, and at least 2.4 Å for metals) and no surface tensions. The values in a vacuum are on the same structures. There most ions with two or more negative charges don't bind their last electrons, which only the basis holds in. CCSD(T) is a composite estimate of its basis limit in a vacuum, with ωB97M-V's solvation energy added: Hartree–Fock in quadruple zeta, MP2's correlation extrapolated from triple and quadruple zeta (both by PySCF), and Psi4's DLPNO-CCSD(T) less its local MP2 in triple zeta, with its normal cut-offs, but for a tight one on pairs and looser ones on triples. The bases are jun-cc-pV(n+d)Z for H, B to F and Al to Cl, cc-pwCVnZ for the d block, and aug-cc-pwCVnZ less its highest diffuse shell for the heavier p block, with core potentials from Cu on. The d block's outer cores and the heavier p block's d shells are correlated, and other cores are frozen. On 14 small reactions of ours, the local approximation was 0.014 eV (0.6% of their mean size) from canonical CCSD(T) on average, and at most 0.04 eV (3%), and bound every complex a little too weakly.", "charges_and_bond_orders": "Charges, Wiberg's bond orders (both in intrinsic atomic orbitals) and frontier levels are ωB97M-V's in SMD. Atoms are numbered by their lines in that point's own structure, and angles are in degrees.", "free_energies": "A free energy adds to each method's energy the zero-point and thermal terms of a rigid rotor and harmonic oscillator, with Grimme's free-rotor entropy for soft modes, at 1 mol/L. Each state is the lowest arrangement that was found for it, with no symmetry number or entropy of conformers, so values are for one bond. Changes of conformer and of hydrogen bonds, the moves of protons away from an intermediate's centre or within the reactants' and products' complexes, and a metal's uptake of water are all taken to be fast.", "barriers_and_rates": "The barrier is the largest rise in free energy along the path, from the separate reactants, their complex, or any intermediate that is reached before that rise's top. B3LYP-D4, with estimated thermal terms, judges which minima off the path are so reached. But where such a minimum seemed deep enough to raise the barrier, and its way in lay within about 30 kJ/mol of that top, ωB97M-V at 25 °C settles it for all methods. Every method's barrier is along the path that is lowest by ωB97M-V, which needn't be its own lowest. Rates are Eyring's, with no tunnelling or recrossing. The continuum is that of pure water at 25 °C at every temperature, which is a rough stand-in for a hot or concentrated bath, and its own entropy is counted in the energy. Bringing molecules together costs a gas's entropy here, so a barrier from the separate reactants probably grows too fast with temperature, by roughly 15 kJ/mol in 100 K, and these rates give no reliable activation energy."}, "known_errors": "These calculations missed their check against measurements, in every method. On 31 measured rates of molecules in water, ωB97M-V's barriers are 13 kJ/mol (17%) off on average, which is over a hundredfold in rate. It orders 49 of 53 clearly different pairs of molecules' rates rightly, but its differences are about as far off as the measured ones are large. Against 19 etch rates of Si, Ge and their compounds, each taken as one site's barrier, it's 27 kJ/mol (30%) off, and orders only 16 of 21 clear pairs rightly, so it doesn't predict selectivities. Its 22 activation energies are 30 kJ/mol (51%) too low on average. No molecule tested an oxidation, fluoride's attack on Si, or any bond of Si or Ge but Si–O, and nothing tested HfO₂, ZrO₂, a low-k film or any III–V compound but AlN. For bonds of Ge, ωB97M-V rightly makes SiGe slower than Si in TMAH, but with a barrier 40 kJ/mol (46%) too high. That of Ge in H₂O₂ is 57 (83%) too high, which wrongly makes it slower than Si there, though it really etches far faster. In our oxidations by peroxides, ωB97M-V is on average 14 kJ/mol (about 12% of the barrier) above CCSD(T) at 100 highest saddles whose O–O is over 1.7 Å, by up to 49, but on average level with it at 292 shorter ones. So a barrier with a long O–O is probably too high, and its choice between two mechanisms with unlike O–O lengths is unreliable. The products' complex is the lowest oxidised form that was found, which may lie further steps beyond the last saddle. In our own tests, three new searches in place of the one, with an earlier and less thorough way of following them up, moved 102 barriers by 4 kJ/mol (6%) on average, 13 of them by over 10, and by at most 26. Converging and vibrating the structures again in a triple-zeta basis on every atom moved 21 smaller cases' barriers by 1.2 kJ/mol (1.4%) on average, and by at most 4. The forces leave out the grid's response. Adding it, on a finer grid, moved 34 structures' free energies by 0.3 kJ/mol on average (0.4% of a typical barrier), and by at most 3.", "separate_reactants": {"about": "The zero of every level is the cluster alone at 1 mol/L, and the etchant together with its waters at 1 mol/L, each in the continuum.", "cluster": {"centre": "Si2", "centre's_charge": 0.64, "centre's_neighbours": [{"atoms": "Si2–Ge5", "group": "GeH₃, which leaves", "length_ang": 2.399, "bond_order": 0.94, "charge": 0.19}, {"atoms": "Si2–O1", "group": "OH", "length_ang": 1.68, "bond_order": 0.74, "charge": -0.9, "hydrogen_bonds_accepted": 0, "angle_from_the_leaving_atom": 111}, {"atoms": "Si2–Ge3", "group": "GeH₃", "length_ang": 2.399, "bond_order": 0.94, "charge": 0.19, "angle_from_the_leaving_atom": 109}, {"atoms": "Si2–Ge4", "group": "GeH₃", "length_ang": 2.391, "bond_order": 0.97, "charge": 0.22, "angle_from_the_leaving_atom": 110}], "highest_filled_eV": -9.041, "lowest_empty_eV": 0.87}, "etchant_with_its_waters": {"molecules": "C₂H₄O₃ + 3 H₂O", "highest_filled_eV": -11.032}}, "mechanism": "oxidation in several steps", "lowest_path_found": [{"point": "the reactants' complex", "molecules": "Ge₃SiH₁₀O + C₂H₄O₃ + 3 H₂O", "free_energy_at_25_C_kJ_per_mol": {"ωB97M-V": 18.7, "PBE0-D3(BJ)": 16.2, "r²SCAN-D4": 17.7, "LC-ωPBE-D3(BJ)": 16.8, "ωB97M-V in C-PCM": 25.9}, "energy_without_thermal_terms_by_ωB97M-V_kJ_per_mol": -43.1, "centre": "Si2", "centre's_charge": 0.61, "centre's_neighbours": [{"atoms": "Si2–Ge5", "group": "GeH₃, which leaves", "length_ang": 2.399, "bond_order": 0.94, "charge": 0.2}, {"atoms": "Si2–O1", "group": "OH", "length_ang": 1.671, "bond_order": 0.75, "charge": -0.88, "hydrogen_bonds_accepted": 1, "angle_from_the_leaving_atom": 110}, {"atoms": "Si2–Ge3", "group": "GeH₃", "length_ang": 2.392, "bond_order": 0.97, "charge": 0.22, "angle_from_the_leaving_atom": 110}, {"atoms": "Si2–Ge4", "group": "GeH₃", "length_ang": 2.402, "bond_order": 0.95, "charge": 0.2, "angle_from_the_leaving_atom": 109}]}, {"point": "saddle 1", "what": "Between the two ends of its descents, Si2–O6 forms, H24 moves from O6 to O13 and H32 moves from O13 to O11.", "unstable_mode_per_cm": "80i", "that_mode_mostly_changes": ["Si2–O6"], "free_energy_at_25_C_kJ_per_mol": {"ωB97M-V": 81.9, "PBE0-D3(BJ)": 77.2, "r²SCAN-D4": 66.8, "LC-ωPBE-D3(BJ)": 85.3, "ωB97M-V in C-PCM": 93.1}, "energy_without_thermal_terms_by_ωB97M-V_kJ_per_mol": 17.5, "centre": "Si2", "centre's_charge": 0.73, "centre's_neighbours": [{"atoms": "Si2–Ge5", "group": "GeH₃, which leaves", "length_ang": 2.408, "bond_order": 0.91, "charge": 0.17}, {"atoms": "Si2–O1", "group": "OH", "length_ang": 1.692, "bond_order": 0.7, "charge": -0.87, "hydrogen_bonds_accepted": 1, "angle_from_the_leaving_atom": 121}, {"atoms": "Si2–Ge3", "group": "GeH₃", "length_ang": 2.46, "bond_order": 0.83, "charge": 0.08, "angle_from_the_leaving_atom": 96}, {"atoms": "Si2–Ge4", "group": "GeH₃", "length_ang": 2.4, "bond_order": 0.93, "charge": 0.19, "angle_from_the_leaving_atom": 118}, {"atoms": "Si2–O6", "group": "O(O)", "length_ang": 2.188, "bond_order": 0.25, "charge": -0.54, "hydrogen_bonds_accepted": 1, "angle_from_the_leaving_atom": 80}], "other_changing_bonds": [{"atoms": "O11–H32", "length_ang": 1.079, "bond_order": 0.56}, {"atoms": "O13–H32", "length_ang": 1.397, "bond_order": 0.27}]}, {"point": "intermediate 1", "what": "an adduct", "molecules": "Ge₃SiC₂H₁₃O₄⁻ + H₃O⁺ + 2 H₂O", "free_energy_at_25_C_kJ_per_mol": {"ωB97M-V": 75.7, "PBE0-D3(BJ)": 73.6, "r²SCAN-D4": 56.6, "LC-ωPBE-D3(BJ)": 87.3, "ωB97M-V in C-PCM": 79.9}, "energy_without_thermal_terms_by_ωB97M-V_kJ_per_mol": 9.6, "centre": "Si2", "centre's_charge": 0.83, "centre's_neighbours": [{"atoms": "Si2–Ge5", "group": "GeH₃, which leaves", "length_ang": 2.431, "bond_order": 0.86, "charge": 0.16}, {"atoms": "Si2–O1", "group": "OH", "length_ang": 1.725, "bond_order": 0.64, "charge": -0.83, "hydrogen_bonds_accepted": 1, "angle_from_the_leaving_atom": 124}, {"atoms": "Si2–Ge3", "group": "GeH₃", "length_ang": 2.405, "bond_order": 0.91, "charge": 0.15, "angle_from_the_leaving_atom": 118}, {"atoms": "Si2–Ge4", "group": "GeH₃", "length_ang": 2.531, "bond_order": 0.75, "charge": 0.01, "angle_from_the_leaving_atom": 91}, {"atoms": "Si2–O6", "group": "O(O)", "length_ang": 1.851, "bond_order": 0.43, "charge": -0.52, "hydrogen_bonds_accepted": 1, "angle_from_the_leaving_atom": 81}]}, {"point": "saddle 2", "what": "Between the two ends of its descents, Ge5–O6 forms, Si2–Ge5 breaks and O6–O7 breaks.", "unstable_mode_per_cm": "355i", "that_mode_mostly_changes": ["O6–O7", "Ge5–O6"], "free_energy_at_25_C_kJ_per_mol": {"ωB97M-V": 87.9, "PBE0-D3(BJ)": 78.7, "r²SCAN-D4": 48.8, "LC-ωPBE-D3(BJ)": 106.9, "ωB97M-V in C-PCM": 92.1}, "energy_without_thermal_terms_by_ωB97M-V_kJ_per_mol": 23.4, "centre": "Si2", "centre's_charge": 0.86, "centre's_neighbours": [{"atoms": "Si2–Ge5", "group": "GeH₃, which leaves", "length_ang": 2.481, "bond_order": 0.77, "charge": 0.17}, {"atoms": "Si2–O1", "group": "OH", "length_ang": 1.726, "bond_order": 0.63, "charge": -0.84, "hydrogen_bonds_accepted": 1, "angle_from_the_leaving_atom": 130}, {"atoms": "Si2–Ge3", "group": "GeH₃", "length_ang": 2.403, "bond_order": 0.91, "charge": 0.15, "angle_from_the_leaving_atom": 115}, {"atoms": "Si2–Ge4", "group": "GeH₃", "length_ang": 2.506, "bond_order": 0.77, "charge": 0.04, "angle_from_the_leaving_atom": 90}, {"atoms": "Si2–O6", "group": "O(O)", "length_ang": 1.79, "bond_order": 0.49, "charge": -0.53, "hydrogen_bonds_accepted": 1, "angle_from_the_leaving_atom": 74}], "other_changing_bonds": [{"atoms": "Ge5–O6", "length_ang": 2.64, "bond_order": 0.12}, {"atoms": "O6–O7", "length_ang": 1.574, "bond_order": 0.81}]}, {"point": "the products' complex", "molecules": "Ge₃SiH₁₀O₂ + C₂H₄O₂ + 3 H₂O", "free_energy_at_25_C_kJ_per_mol": {"ωB97M-V": -435.3, "PBE0-D3(BJ)": -418.4, "r²SCAN-D4": -422.9, "LC-ωPBE-D3(BJ)": -432.3, "ωB97M-V in C-PCM": -430.7}, "energy_without_thermal_terms_by_ωB97M-V_kJ_per_mol": -497.7, "centre": "Si2", "centre's_charge": 1.13, "centre's_neighbours": [{"atoms": "Si2–Ge5", "group": "GeH₃(O), which leaves", "length_ang": 3.212, "bond_order": 0, "charge": 0.83}, {"atoms": "Si2–O1", "group": "OH", "length_ang": 1.657, "bond_order": 0.77, "charge": -0.88, "hydrogen_bonds_accepted": 1}, {"atoms": "Si2–Ge3", "group": "GeH₃", "length_ang": 2.394, "bond_order": 0.92, "charge": 0.17}, {"atoms": "Si2–Ge4", "group": "GeH₃", "length_ang": 2.399, "bond_order": 0.91, "charge": 0.15}, {"atoms": "Si2–O6", "group": "O(Ge)", "length_ang": 1.652, "bond_order": 0.73, "charge": -0.96, "hydrogen_bonds_accepted": 1}]}], "barrier": {"at_25_C_kJ_per_mol": {"ωB97M-V": 87.9, "PBE0-D3(BJ)": 78.7, "r²SCAN-D4": 66.8, "LC-ωPBE-D3(BJ)": 106.9, "ωB97M-V in C-PCM": 93.1}, "range_over_the_methods_kJ_per_mol": 40.1, "that_range_as_percent_of_ωB97M-V's_barrier": 46, "by_ωB97M-V_it_runs": "from the separate reactants to saddle 2", "its_parts_by_ωB97M-V_kJ_per_mol": {"energy_in_a_vacuum": 18.9, "the_continuum": 4.5, "zero_point_energy": 3.9, "thermal_enthalpy": -2.5, "minus_T_times_entropy": 63.1}, "the_same_rise_by_the_structures'_B3LYP-D4_kJ_per_mol": 78.3}, "rates": [{"celsius": 25, "barrier_by_ωB97M-V_kJ_per_mol": 87.9, "log10_of_the_rate_per_second_with_1_mol_per_L_of_etchant": {"ωB97M-V": -2.6, "PBE0-D3(BJ)": -1.0, "r²SCAN-D4": 1.1, "LC-ωPBE-D3(BJ)": -5.9, "ωB97M-V in C-PCM": -3.5}, "log10_of_the_dilute_rate_constant_from_the_separate_reactants_by_ωB97M-V_L_per_mol_s": -2.6}, {"celsius": 80, "barrier_by_ωB97M-V_kJ_per_mol": 99.5, "log10_of_the_rate_per_second_with_1_mol_per_L_of_etchant": {"ωB97M-V": -1.9, "PBE0-D3(BJ)": -0.5, "r²SCAN-D4": 1.2, "LC-ωPBE-D3(BJ)": -4.7, "ωB97M-V in C-PCM": -2.7}}], "another_path": {"mechanism": "oxidation in one step", "points": ["the reactants' complex", {"point": "saddle 3", "what": "Between the two ends of its descents, Si2–O6 forms, Ge5–O6 forms, Si2–Ge5 breaks, O6–O7 breaks and H24 moves from O6 to O13.", "unstable_mode_per_cm": "462i", "that_mode_mostly_changes": ["O6–O7", "Ge5–O6", "Si2–O6"], "free_energy_at_25_C_kJ_per_mol": {"ωB97M-V": 99.6, "PBE0-D3(BJ)": 88.8, "r²SCAN-D4": 59.5, "LC-ωPBE-D3(BJ)": 119.6, "ωB97M-V in C-PCM": 109.3}, "energy_without_thermal_terms_by_ωB97M-V_kJ_per_mol": 35.2, "centre": "Si2", "centre's_charge": 0.83, "centre's_neighbours": [{"atoms": "Si2–Ge5", "group": "GeH₃, which leaves", "length_ang": 2.468, "bond_order": 0.77, "charge": 0.17}, {"atoms": "Si2–O1", "group": "OH", "length_ang": 1.695, "bond_order": 0.7, "charge": -0.89, "hydrogen_bonds_accepted": 1, "angle_from_the_leaving_atom": 121}, {"atoms": "Si2–Ge3", "group": "GeH₃", "length_ang": 2.489, "bond_order": 0.78, "charge": 0.06, "angle_from_the_leaving_atom": 91}, {"atoms": "Si2–Ge4", "group": "GeH₃", "length_ang": 2.411, "bond_order": 0.9, "charge": 0.16, "angle_from_the_leaving_atom": 121}, {"atoms": "Si2–O6", "group": "O(O)", "length_ang": 1.885, "bond_order": 0.43, "charge": -0.52, "hydrogen_bonds_accepted": 1, "angle_from_the_leaving_atom": 75}], "other_changing_bonds": [{"atoms": "Ge5–O6", "length_ang": 2.695, "bond_order": 0.12}, {"atoms": "O6–O7", "length_ang": 1.601, "bond_order": 0.79}]}, "the products' complex"], "barrier_at_25_C_kJ_per_mol": {"ωB97M-V": 99.6, "PBE0-D3(BJ)": 88.8, "r²SCAN-D4": 59.5, "LC-ωPBE-D3(BJ)": 119.6, "ωB97M-V in C-PCM": 109.3}}, "net_reaction": {"about": "That bond's reaction with the neutral reagent, between separate molecules in the continuum with no explicit water, each at 1 mol/L but for water, which is pure. The path's own products may differ from these, as by taking up water. Against eight measured equilibria, ωB97M-V's net reactions are 28 kJ/mol (109%) too favourable for the four in which HF replaces a borate's OH, and 6 (47%) off on average for the rest.", "smiles": "CC(=O)OO + O[Si]([GeH3])([GeH3])[GeH3] >> CC(=O)O + O[Si]([GeH3])([GeH3])[O][GeH3]", "free_energy_at_25_C_kJ_per_mol": {"ωB97M-V": -449.5, "PBE0-D3(BJ)": -424.2, "r²SCAN-D4": -428.7, "LC-ωPBE-D3(BJ)": -443.6, "CCSD(T)": -452.2, "ωB97M-V in C-PCM": -445.1}, "energy_without_thermal_terms_by_ωB97M-V_kJ_per_mol": -455.2}, "starts_in_the_search": 7896, "series": ["Si–GeH₃, with OH or GeH₃ on the centre, in which what changes is the number of GeH₃ groups on the centre", "Si(OH)–GeH₃, with SiH₃ or GeH₃ on the centre, in which what changes is the number of GeH₃ groups on the centre", "M(OH) with three M′H₃ groups, one of which leaves, in which what changes is the elements M and M′", "Si(GeH₃)₂(OH)–GeH₃ with each etchant"], "structures_ang": {"the separate cluster": ["O -1.601 1.310 -0.637", "Si -0.357 0.302 -0.127", "Ge -1.096 -1.977 -0.010", "Ge 0.245 1.088 2.049", "Ge 1.526 0.444 -1.608", "H -1.980 1.153 -1.516", "H -2.286 -2.132 0.962", "H -1.546 -2.491 -1.396", "H 0.051 -2.884 0.485", "H -0.954 1.015 3.019", "H 0.738 2.549 1.998", "H 1.381 0.213 2.617", "H 2.654 -0.492 -1.122", "H 1.140 0.020 -3.042", "H 2.087 1.881 -1.673"], "the reactants' complex": ["O 0.577 0.363 0.511", "Si 1.466 -0.347 -0.713", "Ge 1.352 -2.709 -0.351", "Ge 0.582 0.233 -2.870", "Ge 3.751 0.377 -0.596", "O -1.867 -1.740 2.768", "O -1.956 -1.710 1.341", "C -2.376 -0.522 0.852", "C -2.501 -0.578 -0.638", "O -2.630 0.434 1.558", "O -2.597 2.987 0.457", "O 0.123 2.954 0.269", "O 0.546 -0.772 2.966", "H 0.418 1.351 0.459", "H 1.721 -3.061 1.107", "H 2.354 -3.423 -1.284", "H -0.054 -3.269 -0.642", "H -0.537 -0.725 -3.330", "H 0.002 1.664 -2.846", "H 1.703 0.192 -3.932", "H 3.865 1.906 -0.796", "H 4.599 -0.307 -1.690", "H 4.377 0.037 0.775", "H -0.919 -1.400 2.916", "H -1.983 -1.447 -1.059", "H -3.573 -0.635 -0.887", "H -2.097 0.352 -1.059", "H -3.024 2.991 -0.413", "H -2.726 2.075 0.801", "H 0.472 3.483 1.002", "H -0.863 3.043 0.327", "H 0.598 -0.309 2.090", "H 1.198 -1.488 2.905"], "saddle 1": ["O -0.986 -0.196 0.893", "Si -0.936 0.045 -0.781", "Ge -3.240 0.906 -0.842", "Ge -1.189 -1.869 -2.207", "Ge 0.094 2.008 -1.723", "O 1.172 -0.516 -0.625", "O 1.578 -1.902 -0.506", "C 1.485 -2.426 0.716", "C 1.975 -3.843 0.751", "O 1.046 -1.817 1.683", "O 1.169 2.946 1.688", "O -1.126 2.094 2.278", "O 2.545 0.994 1.033", "H -0.195 -0.666 1.250", "H -3.488 2.118 0.105", "H -3.696 1.403 -2.244", "H -4.317 -0.140 -0.428", "H -1.338 -3.161 -1.368", "H -2.469 -1.751 -3.069", "H -0.003 -2.086 -3.174", "H -0.435 3.276 -1.008", "H -0.375 2.110 -3.195", "H 1.635 2.104 -1.729", "H 2.033 0.385 0.409", "H 2.792 -3.909 1.486", "H 1.152 -4.485 1.101", "H 2.326 -4.183 -0.230", "H 0.196 2.627 1.921", "H 1.103 3.544 0.922", "H -1.834 2.621 1.872", "H -1.156 1.217 1.807", "H 1.757 2.091 1.392", "H 2.726 0.461 1.823"], "intermediate 1": ["O 1.235 0.155 1.317", "Si -0.485 0.273 1.354", "Ge -1.455 2.432 0.922", "Ge -0.513 0.561 3.868", "Ge -1.991 -1.628 1.509", "O -0.494 -0.238 -0.425", "O 0.404 0.567 -1.274", "C -0.030 0.726 -2.528", "C -1.394 0.250 -2.897", "O 0.767 1.262 -3.292", "O 2.731 -1.055 -0.379", "O 3.329 0.611 -2.255", "O 0.794 -2.518 -1.228", "H 1.693 0.376 2.142", "H -2.851 2.525 1.585", "H -1.650 2.786 -0.573", "H -0.614 3.575 1.546", "H 0.592 1.500 4.453", "H -0.356 -0.748 4.706", "H -1.843 1.176 4.398", "H -1.213 -2.858 2.043", "H -2.730 -2.094 0.230", "H -3.078 -1.312 2.566", "H 2.059 -1.729 -0.761", "H -2.140 0.674 -2.210", "H -1.440 -0.844 -2.793", "H -1.608 0.538 -3.933", "H 2.177 -0.530 0.308", "H 2.977 -0.407 -1.137", "H 2.496 0.911 -2.685", "H 0.145 -1.843 -0.913", "H 3.863 0.220 -2.965", "H 0.624 -3.311 -0.695"], "saddle 2": ["O 1.268 0.347 1.304", "Si -0.458 0.371 1.364", "Ge -1.439 2.537 1.015", "Ge -0.507 0.394 3.869", "Ge -2.074 -1.511 1.355", "O -0.530 -0.193 -0.333", "O 0.412 0.587 -1.324", "C -0.030 0.601 -2.571", "C -1.402 0.092 -2.877", "O 0.752 1.045 -3.414", "O 2.768 -0.934 -0.341", "O 3.318 0.589 -2.344", "O 0.852 -2.479 -1.084", "H 1.723 0.579 2.127", "H -2.836 2.613 1.677", "H -1.631 2.918 -0.474", "H -0.601 3.670 1.659", "H 0.606 1.264 4.533", "H -0.357 -1.002 4.543", "H -1.842 0.958 4.433", "H -1.326 -2.826 1.691", "H -2.942 -1.795 0.105", "H -3.055 -1.250 2.528", "H 2.102 -1.639 -0.670", "H -2.141 0.588 -2.232", "H -1.449 -0.985 -2.657", "H -1.627 0.268 -3.935", "H 2.216 -0.373 0.318", "H 2.999 -0.336 -1.145", "H 2.470 0.816 -2.793", "H 0.183 -1.816 -0.796", "H 3.863 0.151 -3.017", "H 0.714 -3.251 -0.513"], "the products' complex": ["O 0.682 0.676 1.019", "Si 1.423 -0.495 0.110", "Ge 3.364 -1.176 1.334", "Ge 1.916 0.366 -2.074", "Ge 0.511 -3.491 -0.602", "O 0.364 -1.755 -0.036", "O -0.882 2.385 -0.298", "C -1.498 2.257 -1.360", "C -1.532 3.328 -2.409", "O -2.158 1.169 -1.680", "O -0.333 0.143 3.505", "O -2.230 -0.788 -0.039", "O -2.869 -0.006 2.499", "H 0.027 1.268 0.563", "H 4.088 -2.328 0.606", "H 2.990 -1.668 2.750", "H 4.361 -0.007 1.479", "H 2.691 1.699 -1.994", "H 2.786 -0.632 -2.868", "H 0.626 0.611 -2.886", "H 1.225 -3.451 -1.960", "H 1.325 -4.224 0.473", "H -0.943 -3.962 -0.693", "H -1.335 -1.192 0.016", "H -2.545 3.434 -2.824", "H -1.177 4.282 -2.000", "H -0.866 3.018 -3.231", "H -0.157 0.896 4.088", "H 0.100 0.372 2.648", "H -2.464 -0.523 0.887", "H -2.130 0.430 -0.959", "H -1.992 0.047 2.955", "H -3.368 -0.681 2.984"], "saddle 3": ["O -1.305 0.219 0.803", "Si -1.144 0.322 -0.882", "Ge -3.334 1.492 -1.053", "Ge -1.719 -1.639 -2.162", "Ge 0.001 2.229 -1.952", "O 0.684 -0.136 -0.856", "O 1.183 -1.639 -0.626", "C 1.098 -2.125 0.593", "C 1.669 -3.513 0.693", "O 0.618 -1.527 1.556", "O -0.006 2.457 1.833", "O 2.852 -0.241 2.757", "O 2.078 1.321 0.870", "H -0.610 -0.357 1.202", "H -3.466 2.774 -0.176", "H -3.731 1.955 -2.485", "H -4.520 0.587 -0.599", "H -1.890 -2.873 -1.241", "H -3.062 -1.466 -2.911", "H -0.658 -2.022 -3.221", "H -0.501 3.517 -1.252", "H -0.573 2.239 -3.391", "H 1.536 2.338 -2.074", "H 1.627 0.721 0.186", "H 2.519 -3.478 1.392", "H 0.900 -4.172 1.122", "H 2.002 -3.899 -0.278", "H -0.637 1.753 1.548", "H -0.265 3.249 1.333", "H 2.092 -0.854 2.740", "H 2.825 0.182 3.630", "H 1.302 1.866 1.278", "H 2.434 0.720 1.624"]}, "run_times": ["search by a learned potential (OrbMol-v2) plus a model of solvation (33 atoms): 804 s on 32 vCPUs (Intel Xeon).", "convergence of saddles, with the descents to their ends, by B3LYP-D4 in C-PCM water, in PySCF, 3 runs (33 atoms): 974 to 1,949 s each on 16 vCPUs (Intel Xeon).", "relaxation of the lowest candidates by B3LYP-D4 in C-PCM water, in PySCF, 4 runs (33 atoms): 74 to 1,166 s each on 16 vCPUs (AMD EPYC, Intel Xeon).", "vibrations by B3LYP-D4 in C-PCM water, in PySCF, 6 runs (33 atoms): 1,395 to 1,944 s each on 32 vCPUs (AMD EPYC, Intel Xeon).", "search by a learned potential (OrbMol-v2) plus a model of solvation, 3 runs (15 to 18 atoms): 23 to 634 s each on 16 vCPUs (AMD EPYC).", "relaxation of the lowest candidates by B3LYP-D4 in C-PCM water, in PySCF, 2 runs (15 to 16 atoms): 36 to 422 s each on 8 vCPUs (AMD EPYC).", "vibrations by B3LYP-D4 in C-PCM water, in PySCF, 3 runs (15 to 18 atoms): 199 to 282 s each on 16 vCPUs (AMD EPYC, Intel Xeon).", "relaxation of the lowest candidates by B3LYP-D4 in C-PCM water, in PySCF, 3 runs (8 to 18 atoms): 30 to 246 s each on 4 vCPUs (AMD EPYC).", "search by a learned potential (OrbMol-v2) plus a model of solvation, 2 runs (8 to 9 atoms): 22 to 279 s each on 4 vCPUs (AMD EPYC).", "vibrations by B3LYP-D4 in C-PCM water, in PySCF, 2 runs (8 to 9 atoms): 50 to 58 s each on 4 vCPUs (AMD EPYC).", "def2-TZVPD single points in PySCF, in four functionals in SMD water, and in ωB97M-V also in C-PCM and a vacuum, 6 runs (33 atoms): 1,023 to 1,297 s each on 8 vCPUs (AMD EPYC, Intel Xeon).", "def2-TZVPD single points in PySCF, in four functionals in SMD water, and in ωB97M-V also in C-PCM and a vacuum, 5 runs (8 to 18 atoms): 44 to 400 s each on 4 vCPUs (AMD EPYC)."]}